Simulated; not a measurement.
{"property": "binding energies and charge levels of a defect pair", "host": "zinc-blende ZnS", "formula": "ZnS", "space_group": "F-43m", "defect": "Ag on a site of Zn next to Cl on a site of S", "symbol": "Ag_Zn–Cl_S", "method": "The defects' values and the gaps are calculated by DFT, and not measured. The main ones are the hybrid HSE06's, with r²SCAN's beside them where those were obtained. The program is the DFT code (and for some runs version 0.2.0), a plane-wave PAW code, at 420 eV, with one mean-value k-point in each supercell. In every functional the cell is held at r²SCAN's lattice, and the host's sites and the distances between them are r²SCAN's. At each charge r²SCAN relaxed many starts in the small cell (sites, bonds made or broken, spins and random moves), and the best of those in the main cell. HSE06 then relaxed the best few at the charges that might be stable, with further starts where a carrier might settle on one atom. Charged cells have Kumagai and Oba's correction (Phys. Rev. B 89, 195205), by our own code, with the static permittivity. Band edges are the perfect crystal's in the same functional, a hybrid's from a coarse mesh plus r²SCAN's change to a fine one, and they aren't shifted to the measured gap. As a check of the size, r²SCAN's lowest structures were relaxed again in the large cell. There is no spin–orbit coupling, dispersion term or vibrational energy. Each run's spin is collinear and fixed. Open shells with no net spin were tried only on dangling bonds in a covalent crystal, or where some moments had turned over by themselves. Holes on separate anions were mostly tried only with parallel spins, so their net spin is undecided.", "known_error": "Against 60 measured levels of pairs, most of them in Si and none a deep one in an oxide, this method's HSE06 missed by 0.09 eV on average and by at most 0.42, so close levels or spins may be in the wrong order, and 14 of the 60 came out metastable or at or beyond a band's edge. Against 18 measured binding energies HSE06 missed by 0.21 eV on average and by at most 0.74, nearly always binding too strongly. Other functionals' values weren't checked against measurements. Levels in wide-gap oxides and nitrides are probably less sure, since they move with the share of exact exchange. The large cell moved about 95% of r²SCAN's levels and bindings by 0.09 eV or less, though it tends to move a layered host's further. Searching 61 defects again, with three times the random moves, found a lower state in HSE06 for 5 of them, by 0.2 to 0.5 eV, and at 7 of 183 stable charges.", "definitions": "The two parts are nearest neighbours of their kinds of site, and an interstitial lies beside its partner or on an atom beside it. A binding energy is the separate parts' energy less the pair's, so it's positive where they attract. At a fixed charge the parts share it in the cheapest way that their counted states allow, which may leave a hole (h⁺) or an electron (e⁻) to the crystal. At a given Fermi level each has its own stable charge, and electrons come and go at that level. A neutral defect is the lowest of its neutral state and its charged ones with their carriers given to the crystal, at the band's edge or self-trapped. Each charge has the lowest sites, shape and spin that were found for it, so a level may join states on unlike sites. Levels are thermodynamic. Stable charges, structures and unlabelled values are HSE06's. A level at or just beyond an edge is of a localised state, and may lie inside the real gap, above all where HSE06's is too narrow. Another functional's values are for the same charges, from its own valence band, and may lie outside its own gap. They're left out where no such state was obtained in it, or its lowest isn't counted. A state isn't counted if a carrier has over 30% of its weight spread on the far half of the atoms, so shallow, hydrogen-like levels are missing, and such a donor or acceptor shows as charged across the gap. Nor is one in which the host breaks down at an extreme charge, by joining its anions with more holes than the parts bring or by further atoms leaving their sites, though most that have a milder charge's shape do count, as do most pairs with v_O at +2. Such states weren't searched in full. A state's energy is its cell's less the perfect cell's, with its electrons exchanged at the valence band's top and no reservoir for its atoms. Its nearest atoms are in Å from its middle. An atom's moment is the spin in its share of the cell, which can be a neighbour's dangling bond's. A small v is a vacancy.", "notes_with_values_in_HSE06_unless_they_name_another_method": ["Some of these results are doubtful; see the notes after them."], "band_gap_eV": {"HSE06": 3.37, "r2SCAN": 2.7}, "binding_energies": {"at_fixed_charge": [{"reaction": "Ag_Zn(0) + Cl_S(+1) → Ag_Zn–Cl_S(+1)", "binding_eV": {"HSE06": 0.35, "r2SCAN": 0.36, "r2SCAN_in_the_large_cell": 0.37}}, {"reaction": "Ag_Zn(-1) + Cl_S(+1) → Ag_Zn–Cl_S(0)", "binding_eV": {"HSE06": 0.75, "r2SCAN": 0.73, "r2SCAN_in_the_large_cell": 0.73}}], "by_fermi_level_in_HSE06": [{"fermi_level": "the valence band's top", "reaction": "Ag_Zn(+1) + Cl_S(+1) + e⁻ → Ag_Zn–Cl_S(+1)", "binding_eV": {"HSE06": 0.31}}, {"fermi_level": "mid-gap", "reaction": "Ag_Zn(-1) + Cl_S(+1) → Ag_Zn–Cl_S(0)", "binding_eV": {"HSE06": 0.75}}, {"fermi_level": "the conduction band's bottom", "reaction": "Ag_Zn(-1) + Cl_S(+1) → Ag_Zn–Cl_S(0)", "binding_eV": {"HSE06": 0.75}}], "between_neutral_defects_in_HSE06": {"binding_eV": {"HSE06": 3.53}, "with_their_carriers_in_the_crystal": ["Cl_S(+1)"]}, "further_apart_in_r2SCAN": {"charge": 0, "about": "Some pairings beyond nearest neighbours, on the nearest pair's kinds of site, each relaxed once at its spin, with no search. A negative energy means that it's bound more strongly.", "pairings": [{"sites_apart_Å": 4.47, "energy_above_the_nearest_pair_eV": {"r2SCAN": 0.37}}]}}, "stable_charges_in_HSE06": [1, 0], "charge_transition_levels": [{"transition": "(+1/0)", "above_valence_band_eV": {"HSE06": 0.19, "r2SCAN": 0.04, "r2SCAN_in_the_large_cell": 0.03}, "below_conduction_band_in_HSE06_eV": 3.18}], "parts_alone": {"Ag_Zn": {"stable_charges_in_HSE06": [1, 0, -1], "charge_transition_levels": [{"transition": "(+1/0)", "above_valence_band_eV": {"HSE06": 0.03, "r2SCAN": -0.01, "r2SCAN_in_the_large_cell": -0.02}, "below_conduction_band_in_HSE06_eV": 3.34}, {"transition": "(0/-1)", "above_valence_band_eV": {"HSE06": 0.6, "r2SCAN": 0.4, "r2SCAN_in_the_large_cell": 0.39}, "below_conduction_band_in_HSE06_eV": 2.78}]}, "Cl_S": {"stable_charges_in_HSE06": [1], "charge_transition_levels": [], "levels_at_or_just_beyond_an_edge_in_HSE06": [{"transition": "(+1/-1)", "above_valence_band_eV": {"HSE06": 3.39, "r2SCAN": 2.84, "r2SCAN_in_the_large_cell": 2.84}, "below_conduction_band_in_HSE06_eV": -0.02}]}}, "states": [{"method": "HSE06", "charge": 2, "stable_for_fermi_levels_eV": null, "net_spin_μB": 0, "structure": "One Ag lies 0.40 Å from a 4-fold site of Zn, with 3 S at 2.37 to 2.44 Å and 1 Cl at 2.87 Å. One Cl lies on a 4-fold site of S, with 3 Zn at 2.48 Å and 1 Ag at 2.87 Å. Those two atoms are 2.87 Å apart.", "energy_eV": {"HSE06": -4450.751}, "of_which_Kumagai_Oba_correction_eV": 0.493}, {"method": "HSE06", "charge": 1, "stable_for_fermi_levels_eV": [0.0, 0.19], "net_spin_μB": 1, "structure": "One Ag lies 0.40 Å from a 4-fold site of Zn, with 3 S at 2.37 to 2.46 Å and 1 Cl at 2.86 Å. One Cl lies on a 4-fold site of S, with 3 Zn at 2.48 to 2.49 Å and 1 Ag at 2.86 Å. Those two atoms are 2.86 Å apart. Its largest moments, in μB, are 0.27 on S, 0.22 on Ag, 0.13 on S and 0.12 on S.", "energy_eV": {"HSE06": -4451.155}, "of_which_Kumagai_Oba_correction_eV": 0.165, "nearest_atoms": ["Ag 0.79 0.89 -0.79", "Cl -0.79 -0.89 0.79", "S 2.18 1.94 0.82", "S -0.82 1.94 -2.18", "S 2.04 -0.80 -2.04", "Zn -2.16 0.64 2.17", "Zn 0.76 -2.27 2.16", "Zn -2.17 -2.27 -0.76"]}, {"method": "HSE06", "charge": 0, "stable_for_fermi_levels_eV": [0.19, 3.37], "net_spin_μB": 0, "structure": "One Ag lies on a 4-fold site of Zn, with 3 S at 2.43 to 2.44 Å and 1 Cl at 2.83 Å. One Cl lies on a 4-fold site of S, with 3 Zn at 2.47 Å and 1 Ag at 2.83 Å. Those two atoms are 2.83 Å apart.", "energy_eV": {"HSE06": -4450.963}, "of_which_Kumagai_Oba_correction_eV": 0, "nearest_atoms": ["Ag 0.82 -0.82 0.82", "Cl -0.82 0.82 -0.82", "S 2.09 -2.09 -0.82", "S -0.82 -2.09 2.09", "S 2.09 0.82 2.09", "Zn 0.76 2.16 -2.16", "Zn -2.16 2.16 0.76", "Zn -2.16 -0.76 -2.16"]}], "search": {"charges_tried": [-2, -1, 0, 1, 2, 3, 4], "r2SCAN_relaxations_in_the_small_cell": 289, "r2SCAN_relaxations_in_the_main_cell": 21, "HSE06_relaxations": 5}, "host_crystal": {"lattice": "relaxed in r²SCAN", "primitive_cell_Å": ["2.6945 -2.6945 0.0000", "-2.6945 0.0000 -2.6945", "2.6945 2.6945 0.0000"], "atoms_Å": ["Zn 0.0000 0.0000 0.0000", "S 1.3472 -1.3472 -1.3472"], "static_permittivity_in_r2SCAN_xx_yy_zz": [8.5, 8.5, 8.5], "supercells": {"small": {"atoms": 64, "nearest_image_Å": 10.8}, "main": {"atoms": 216, "nearest_image_Å": 16.2, "matrix": [[-3, 0, 3], [-3, 0, -3], [-3, -6, -3]], "k_point": [0.23, -0.23, -0.25]}, "large": {"atoms": 512, "nearest_image_Å": 21.6}}}, "notes_on_the_results": {"notes_with_values_in_HSE06_unless_they_name_another_method": ["Cl_S(-1) has more of the host's atoms off their sites than at +1, so its further carriers may be held by the rearranged host as much as by the defect."]}, "run_times": ["search of many r²SCAN relaxations, four at a time, in the small cell, 11 runs (64 atoms): 401 to 2,163 s each on 16 vCPUs (AMD EPYC, Intel Xeon).", "r²SCAN relaxation, in the main cell, 23 runs: 4 to 14 s each on one H100.", "HSE06 band edges, in the primitive cell (2 atoms): 10 s on 32 vCPUs (AMD EPYC).", "r²SCAN band edges, in the primitive cell, 2 runs (2 atoms): 5 to 21 s each on 32 vCPUs (AMD EPYC).", "HSE06 relaxation, in the main cell, 6 runs: 10 to 37 s each on one H100.", "r²SCAN relaxation, in the large cell, 3 runs: 10 to 31 s each on one H100."]}